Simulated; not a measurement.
{"formula": "Na2NiV2O4F6·2H2O", "space_group": "P2_1/c", "property": "band gap and magnetic moments under pressure", "method": {"name": "r²SCAN+U (U = 2.4 eV on Ni and 1 eV on V), from cells of slightly less and more volume with the shape and atoms relaxed, at 0 K", "program": "dft", "known_error": "In our tests of r²SCAN on nine mostly stiff crystals without moments, the gap's dE/d ln V was on average 1.0 eV from the measured one and its dE/dP 7 meV per GPa, though a soft crystal's error per GPa can be many times that, and those tests say nothing of a magnet's slopes."}, "notes": ["The remaining notes are on the crystal's structure and ground state.", "In our tests on oxides of divalent Mn or Ni, the gap in r²SCAN with a U was mostly too narrow, by up to 1.8 eV.", "r²SCAN+U can choose the wrong magnetic order, or give one to a crystal that really has none."], "caution": "The crystal's structure or ground state is in some doubt; see the notes after the results.", "structure": {"cell": {"a": 8.148, "b": 5.217, "c": 10.263, "beta": 89.33}, "sites": [["Na", "4e", 0.4525, 0.0414, 0.8366], ["Ni", "2a", 0, 0, 0], ["V", "4e", 0.2875, 0.5314, 0.9905], ["O", "4e", 0.0447, 0.56, 0.6968], ["O", "4e", 0.1384, 0.1718, 0.5098], ["O", "4e", 0.2035, 0.6917, 0.449], ["H", "4e", -0.0072, 0.5944, 0.2579], ["H", "4e", 0.1616, 0.5687, 0.7153], ["F", "4e", 0.3216, 0.6238, 0.163], ["F", "4e", 0.3423, 0.0652, 0.3172], ["F", "4e", 0.4722, 0.2242, 0.5297]], "relaxed_in": "r²SCAN+U (U = 2.4 eV on Ni and 1 eV on V)", "starting_structure": "a calculated one from the Materials Project"}, "values": {"gap_slope_with_pressure_meV_per_GPa": -57.3, "gap_slope_with_log_volume_eV": 2.8, "least_direct_gap_slope_with_log_volume_eV": 3.08, "log_moment_slope_with_log_volume": -0.04, "hydrostatic_bulk_modulus_GPa": 48.9}, "ground_state": {"method": "r²SCAN+U", "program": "dft", "energy_above_hull_meV_per_atom": 0, "band_gap_eV": 2.9, "magnetic_order": "ferromagnetic", "kind_of_order_is_decided_in_this_method": false}, "notes_on_the_results": {"notes": ["With 2% less and more volume (steps of 0.02 in ln V), and the shape and atoms relaxed, in the same magnetic order, the pressure changes by +1.03 and −0.92 GPa, which is a bulk modulus of 48.9 GPa. Each 1% of volume changes a by 0.22%, b by 0.30% and c by 0.48%, and the angles too.", "The r²SCAN+U gap changes by −56 meV when squeezed and by +56 meV when stretched, so dE/d ln V is 2.80 eV and dE/dP is −57.3 meV per GPa.", "The least direct gap changes by −61 meV when squeezed and by +62 meV when stretched, so its dE/d ln V is 3.08 eV and its dE/dP is −62.9 meV per GPa.", "The integral of the spin density's size, which is 0.10 μB per atom, changes by +0.08% when squeezed and by −0.08% when stretched, so d ln m/d ln V is −0.04. The net moment doesn't change.", "The remaining notes are on the crystal's structure and ground state.", "The magnetic order is undecided, since the lowest states are too close to rank with confidence."]}, "run_times": {"this_property": ["r²SCAN+U relaxation in a fixed cell, 9 runs (42 atoms, 96 k-points, spin-polarised): from 96 s (6 steps) to 3.0 min (9 steps) on 16 vCPUs (AMD EPYC), summing to 21 min.", "r²SCAN+U single point with band energies, 3 runs (42 atoms, 96 k-points, bands at 34 k-points, spin-polarised): 44 to 54 s each on 16 vCPUs (AMD EPYC), summing to 2.5 min.", "Together these used 6.4 vCPU-hours."]}}